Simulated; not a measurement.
{"formula": "Sc5SiSe4", "space_group": "I4/m", "property": "electron–phonon coupling and superconductivity", "method": {"name": "Harmonic phonons and their coupling to the electrons by linear response in r²SCAN, without spin–orbit coupling, and then the isotropic Eliashberg equations, with an assumed μ* of 0.13, the conventional value (arXiv:cond-mat/9604124), which we take at the phonons' root mean square energy", "program": "dft", "known_error": "In our tests on 39 superconductors it gave 0.3 to 5.5 times the measured transition temperature, and typically 1.3 times, on 20 its λ was typically 1.5 times the value inferred from experiment, and a few metals that hardly superconduct, or don't, got transitions of up to 12 K."}, "notes": ["The mesh of phonons stands for a supercell 16 Å wide. The electrons' smearing of 0.4 eV, with which the phonons were calculated, can hide a weak charge-density wave. For the sums over the Fermi surface, the phonons and their coupling were interpolated onto a much denser mesh.", "The anisotropic transition temperature is from equations that let the gap vary over the Fermi surface, and follow the density of states away from the Fermi level.", "A transition temperature of zero means that none was found down to 0.1 K."], "caution": "Some of these results are doubtful; see the notes after them.", "values": {"electron_phonon_coupling_lambda": 0.34, "lambda_by_the_element_that_moves": {"Sc": 0.18, "Si": 0.02, "Se": 0.13}, "three_lowest_branches_share_of_lambda_percent": 12, "most_strongly_coupled_share_of_the_zone_that_gives_half_of_lambda_percent": 46, "superconducting_temperature_K": 0.0, "superconducting_temperature_at_other_mu_star_K": {"0.10": 0.28, "0.16": 0}, "superconducting_temperature_anisotropic_K": 0.11, "sommerfeld_coefficient_with_phonon_enhancement_mJ_per_K2_per_mol_of_formula_units": 16, "states_of_both_spins_at_fermi_level_per_eV_per_atom": 0.5, "plasma_energy_eV": 4.1, "root_mean_square_fermi_speed_1e6_m_per_s": 0.51, "coupling_weighted_logarithmic_mean_phonon_energy_meV": 20, "coupling_weighted_root_mean_square_phonon_energy_meV": 23, "lambda_times_mean_square_phonon_energy_meV2": 170, "phonon_energy_below_which_half_of_lambda_lies_meV": 21, "highest_phonon_energy_meV": 47}, "structure": {"cell": {"a": 8.669, "c": 5.45}, "sites": [["Sc", "2a", 0, 0, 0], ["Sc", "8h", 0.2149, 0.4056, 0], ["Si", "2b", 0, 0, 0.5], ["Se", "8h", 0.0971, 0.6974, 0]], "relaxed_in": "r²SCAN", "starting_structure": "a calculated one from the Alexandria database"}, "ground_state": {"method": "r²SCAN", "program": "dft", "energy_above_hull_meV_per_atom": 4, "magnetic_order": "none"}, "notes_on_the_results": {"notes": ["With an eighth of the points on the mesh for the Fermi surface, λ comes out within 1%. The full mesh's density of states is within 3% of the converged one. The phonons' own mesh wasn't refined. The phonons were calculated directly at none of the wavevectors that would double the primitive cell, so an instability there could be missed."]}, "run_times": {"this_property": ["r²SCAN single point, 2 runs (10 atoms): 5 s (45 k-points) and 13 s (500 k-points) on 4 vCPUs.", "r²SCAN relaxation (10 atoms, 180 k-points, 2 steps): 16 s on 4 vCPUs (Intel Xeon 6975P-C).", "r²SCAN DFPT electron–phonon coupling with its ground state, Boltzmann resistivity and Eliashberg equations (10 atoms, 6×6×6 k-mesh, 3×3×3 q-mesh, 16×16×16 fine k- and q-mesh): 17 min on 60 vCPUs (AMD EPYC).", "Together these used 17 vCPU-hours."]}}